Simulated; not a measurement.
{"material": "Os(0001) on GaN(11−20) (wurtzite structure)", "family": "metal films on covalent crystals", "design": {"metal": "Os(0001)", "substrate": "GaN(11-20)"}, "interface": "Os(0001) on GaN(11−20) (wurtzite structure)", "metal_structure": "hcp", "model": "A clean film on a clean face, at 0 K. It is strained to a common cell with at least six of its atoms to a layer, and never to a smaller one or a multiple of that, even where the two lattices match, so it usually meets the face at many different sites. The work of adhesion is the work to part them, or twice the metal's surface energy if that is less. The contact angle follows from it by the Young–Dupré equation.", "method": "r²SCAN+rVV10 with PAW at 450 eV, in the DFT code. The learned potential PET-MAD searched for the face's reconstruction and the film's placing, and DFT relaxed the lowest that it found, with the ceramic's lower half held and the film's outer layers rigid. There is no dipole correction. Each material's crystal and surface energy, and an insulator's band edges, were calculated once beforehand, and aren't among this design's timed runs.", "check_against_measurements": {"summary": "This method failed its check. The work of adhesion was compared with published wetting, mostly read at second hand. Nearly all is of liquid drops, whose works were divided by 0.78, the median ratio of the liquids' measured tensions to the calculated surface energies. On 27 pairs, changes were 0.65 J/m² off, where 0.45 was allowed and predicting none gives 0.61, and the values were 0.7 J/m² too high on average, perhaps because the measured faces were oxidised. Changes of metal on one crystal were 0.44 off, against 0.70, and changes of crystal 0.92, against 0.36. The angle was not scored, and the height and the barrier are unchecked. Only six of the listed crystals were compared, and no film of Sb, Bi or a compound.", "properties": {}}, "work_of_adhesion_J_per_m2": 2.52, "work_to_part_J_per_m2": 2.52, "work_to_part_before_sides_relax_J_per_m2": 4.17, "work_to_part_by_PET_MAD_J_per_m2": 1.85, "given_back_as_sides_relax_J_per_m2": {"film": 0.21, "ceramic": 1.44}, "contact_angle_degrees": 108, "metal_surface_energy_J_per_m2": 3.64, "ceramic_surface_energy_mean_of_both_faces_J_per_m2": 2.18, "first_layer_above_highest_ceramic_atom_angstrom": 1.52, "first_layer_to_nearest_ceramic_atom": {"Os–Ga": {"least_angstrom": 2.41, "mean_angstrom": 2.68, "film_atoms": 13, "film_atoms_near_the_least": 10, "near_means_within_angstrom": 0.35}, "Os–N": {"least_angstrom": 2.08, "mean_angstrom": 2.53, "film_atoms": 13, "film_atoms_near_the_least": 8, "near_means_within_angstrom": 0.35}}, "in_the_top_angstrom_of_a_cell_of_the_bare_face": "2 N and 2 Ga", "area_angstrom2": 85.4, "film_principal_strains": [0.049, -0.0303], "angle_as_laid_between_film_shortest_in_plane_bond_and_face_shortest_repeat_degrees": 8.6, "k_mesh": [4, 2, 1], "electron_barrier_with_HSE06_edges_eV": 1.32, "ceramic_HSE06_gap_on_its_mesh_eV": 3.25, "barrier_range_over_the_middle_atoms_eV": 0.24, "barrier_definition": "The bulk's HSE06 conduction edge, lined up on the electrostatic potential at the slab's middle atoms, less the slab's r²SCAN+rVV10 Fermi level. The range is the span of those atoms' line-ups. That span is between single sites of a thin, relaxed slab, and isn't the mean's error. In 173 test designs the innermost atoms alone moved the mean by at most about 0.25 eV.", "bulk_HSE06_and_r2SCAN_edges_seconds_on_16_CPUs": 12, "structure_relaxed_by_PET_MAD": {"cell_angstrom": [[-5.501, 5.173, 0.0], [-5.501, -10.345, 0.0], [0.0, 0.0, 27.548]], "elements": ["Ga", "Ga", "Ga", "Ga", "Ga", "Ga", "N", "N", "N", "N", "N", "N", "Ga", "Ga", "Ga", "N", "N", "N", "Ga", "Ga", "Ga", "N", "N", "N", "Ga", "Ga", "Ga", "Ga", "Ga", "Ga", "N", "N", "N", "N", "N", "N", "Ga", "Ga", "Ga", "Ga", "Ga", "Ga", "N", "N", "N", "N", "N", "N", "Ga", "Ga", "Ga", "Ga", "Ga", "Ga", "N", "N", "N", "N", "N", "N", "Ga", "Ga", "Ga", "N", "N", "N", "Ga", "Ga", "Ga", "N", "N", "N", "Os", "Os", "Os", "Os", "Os", "Os", "Os", "Os", "Os", "Os", "Os", "Os", "Os", "Os", "Os", "Os", "Os", "Os", "Os", "Os", "Os", "Os", "Os", "Os", "Os", "Os", "Os", "Os", "Os", "Os", "Os", "Os", "Os", "Os", "Os", "Os", "Os", "Os", "Os", "Os", "Os", "Os", "Os", "Os", "Os", "Os", "Os", "Os", "Os", "Os", "Os", "Os"], "positions_angstrom": [[-3.49, -5.296, 5.707], [-8.991, -5.296, 5.707], [-3.49, -0.123, 5.707], [-7.513, -2.71, 5.707], [-7.513, -7.882, 5.707], [-2.012, -2.71, 5.707], [-9.181, -1.934, 5.5], [-3.68, 3.239, 5.5], [-3.68, -1.934, 5.5], [-7.324, -4.52, 5.5], [-1.822, 0.653, 5.5], [-7.324, 0.653, 5.5], [-4.595, -7.758, 7.051], [-4.595, 2.587, 7.051], [-4.595, -2.586, 7.051], [-10.091, -4.531, 7.08], [-4.59, 0.642, 7.08], [-4.59, -4.531, 7.08], [-6.408, 0.001, 7.051], [-6.408, -5.172, 7.051], [-0.906, 0.001, 7.051], [-6.413, -1.944, 7.08], [-6.413, -7.117, 7.08], [-6.413, 3.228, 7.08], [-3.668, -5.181, 8.689], [-9.169, -5.181, 8.689], [-3.668, -0.008, 8.689], [-7.335, -2.595, 8.689], [-7.335, -7.767, 8.689], [-1.834, -2.595, 8.689], [-9.169, -1.957, 8.689], [-3.668, 3.215, 8.689], [-3.668, -1.957, 8.689], [-7.335, -4.544, 8.689], [-1.834, 0.629, 8.689], [-7.335, 0.629, 8.689], [-6.422, -0.014, 10.258], [-6.44, -5.166, 10.274], [-0.914, -0.0, 10.277], [-4.578, -7.779, 10.254], [-4.578, 2.578, 10.279], [-4.58, -2.61, 10.252], [-6.409, -1.965, 10.288], [-6.406, -7.116, 10.265], [-6.413, 3.222, 10.354], [-10.087, -4.556, 10.302], [-4.601, 0.63, 10.26], [-4.597, -4.55, 10.283], [-3.655, -5.195, 11.856], [-9.252, -5.18, 11.972], [-3.71, -0.051, 11.83], [-7.339, -2.584, 11.898], [-7.29, -7.709, 11.859], [-1.823, -2.598, 11.946], [-9.139, -1.952, 11.817], [-3.642, 3.229, 11.87], [-3.626, -1.973, 11.849], [-7.399, -4.532, 11.88], [-1.924, 0.672, 11.803], [-7.351, 0.668, 11.829], [-4.502, -7.773, 13.391], [-4.143, 2.422, 13.497], [-4.621, -2.597, 13.361], [-10.374, -4.516, 13.419], [-4.605, 0.575, 13.393], [-4.531, -4.572, 13.445], [-6.461, 0.093, 13.408], [-6.408, -5.148, 13.394], [-1.287, 0.346, 13.533], [-6.4, -1.84, 13.393], [-6.283, -7.051, 13.39], [-6.644, 2.89, 14.121], [-4.566, 0.253, 15.535], [-2.08, -1.012, 15.505], [-5.078, 3.086, 15.624], [-6.698, -1.461, 15.52], [-4.189, -2.502, 15.752], [-7.222, 1.476, 15.53], [-6.34, -4.116, 15.716], [-3.873, -5.194, 15.463], [-8.412, -5.721, 15.678], [-5.937, -6.943, 15.561], [-8.815, -2.905, 15.643], [-8.034, -8.461, 15.606], [-5.31, -9.718, 15.584], [-6.195, 0.142, 17.635], [-3.649, -0.979, 17.737], [-6.648, 2.942, 17.758], [-8.313, -1.399, 17.678], [-5.802, -2.579, 17.77], [-3.216, -3.879, 17.723], [-7.889, -4.232, 17.764], [-5.319, -5.456, 17.686], [-10.011, -5.812, 17.737], [-7.456, -7.015, 17.722], [-4.923, -8.192, 17.692], [-4.086, 1.737, 17.691], [-7.015, -9.812, 17.674], [-4.634, 0.279, 19.893], [-2.095, -0.915, 19.893], [-5.057, 3.064, 19.893], [-6.75, -1.313, 19.893], [-4.211, -2.507, 19.893], [-7.173, 1.472, 19.893], [-6.327, -4.098, 19.893], [-3.788, -5.292, 19.893], [-8.443, -5.69, 19.893], [-5.904, -6.884, 19.893], [-8.866, -2.905, 19.893], [-8.019, -8.475, 19.893], [-5.48, -9.669, 19.893], [-6.186, 0.146, 22.048], [-3.646, -1.048, 22.048], [-6.609, 2.931, 22.048], [-8.302, -1.446, 22.048], [-5.762, -2.639, 22.048], [-3.223, -3.833, 22.048], [-7.878, -4.231, 22.048], [-5.339, -5.425, 22.048], [-9.994, -5.822, 22.048], [-7.455, -7.016, 22.048], [-4.916, -8.21, 22.048], [-4.07, 1.738, 22.048], [-7.032, -9.802, 22.048]]}, "structure_relaxed_by_DFT": {"cell_angstrom": [[-5.501, 5.173, 0.0], [-5.501, -10.345, 0.0], [0.0, 0.0, 27.548]], "elements": ["Ga", "Ga", "Ga", "Ga", "Ga", "Ga", "N", "N", "N", "N", "N", "N", "Ga", "Ga", "Ga", "N", "N", "N", "Ga", "Ga", "Ga", "N", "N", "N", "Ga", "Ga", "Ga", "Ga", "Ga", "Ga", "N", "N", "N", "N", "N", "N", "Ga", "Ga", "Ga", "Ga", "Ga", "Ga", "N", "N", "N", "N", "N", "N", "Ga", "Ga", "Ga", "Ga", "Ga", "Ga", "N", "N", "N", "N", "N", "N", "Ga", "Ga", "Ga", "N", "N", "N", "Ga", "Ga", "Ga", "N", "N", "N", "Os", "Os", "Os", "Os", "Os", "Os", "Os", "Os", "Os", "Os", "Os", "Os", "Os", "Os", "Os", "Os", "Os", "Os", "Os", "Os", "Os", "Os", "Os", "Os", "Os", "Os", "Os", "Os", "Os", "Os", "Os", "Os", "Os", "Os", "Os", "Os", "Os", "Os", "Os", "Os", "Os", "Os", "Os", "Os", "Os", "Os", "Os", "Os", "Os", "Os", "Os", "Os"], "positions_angstrom": [[-3.49, -5.296, 5.707], [-8.991, -5.296, 5.707], [-3.49, -0.123, 5.707], [-7.513, -2.71, 5.707], [-7.513, -7.882, 5.707], [-2.012, -2.71, 5.707], [-9.181, -1.934, 5.5], [-3.68, 3.239, 5.5], [-3.68, -1.934, 5.5], [-7.324, -4.52, 5.5], [-1.822, 0.653, 5.5], [-7.324, 0.653, 5.5], [-4.595, -7.758, 7.051], [-4.595, 2.587, 7.051], [-4.595, -2.586, 7.051], [-10.091, -4.531, 7.08], [-4.59, 0.642, 7.08], [-4.59, -4.531, 7.08], [-6.408, 0.001, 7.051], [-6.408, -5.172, 7.051], [-0.906, 0.001, 7.051], [-6.413, -1.944, 7.08], [-6.413, -7.117, 7.08], [-6.413, 3.228, 7.08], [-3.668, -5.181, 8.689], [-9.169, -5.181, 8.689], [-3.668, -0.008, 8.689], [-7.335, -2.595, 8.689], [-7.335, -7.767, 8.689], [-1.834, -2.595, 8.689], [-9.169, -1.957, 8.689], [-3.668, 3.215, 8.689], [-3.668, -1.957, 8.689], [-7.335, -4.544, 8.689], [-1.834, 0.629, 8.689], [-7.335, 0.629, 8.689], [-6.43, -0.012, 10.265], [-6.442, -5.164, 10.273], [-0.914, -0.01, 10.273], [-4.576, -7.779, 10.252], [-4.579, 2.573, 10.281], [-4.572, -2.609, 10.254], [-6.4, -1.961, 10.275], [-6.396, -7.11, 10.241], [-6.409, 3.219, 10.34], [-10.093, -4.552, 10.289], [-4.609, 0.629, 10.251], [-4.605, -4.546, 10.273], [-3.669, -5.192, 11.854], [-9.259, -5.188, 11.953], [-3.718, -0.064, 11.822], [-7.335, -2.589, 11.881], [-7.286, -7.708, 11.82], [-1.802, -2.586, 11.973], [-9.126, -1.944, 11.784], [-3.633, 3.228, 11.854], [-3.618, -1.978, 11.831], [-7.407, -4.535, 11.856], [-1.934, 0.676, 11.77], [-7.37, 0.674, 11.819], [-4.462, -7.776, 13.374], [-4.061, 2.38, 13.5], [-4.613, -2.599, 13.347], [-10.37, -4.528, 13.398], [-4.626, 0.566, 13.361], [-4.566, -4.595, 13.449], [-6.474, 0.082, 13.395], [-6.447, -5.191, 13.386], [-1.3, 0.441, 13.52], [-6.4, -1.846, 13.364], [-6.25, -7.086, 13.335], [-6.649, 2.898, 14.035], [-4.557, 0.241, 15.512], [-2.054, -1.017, 15.463], [-5.092, 3.094, 15.582], [-6.682, -1.472, 15.509], [-4.171, -2.484, 15.716], [-7.203, 1.514, 15.491], [-6.351, -4.102, 15.671], [-3.851, -5.206, 15.438], [-8.415, -5.69, 15.625], [-5.921, -6.943, 15.528], [-8.839, -2.859, 15.611], [-8.011, -8.473, 15.562], [-5.316, -9.717, 15.561], [-6.181, 0.155, 17.609], [-3.637, -0.991, 17.694], [-6.628, 2.938, 17.715], [-8.302, -1.414, 17.655], [-5.77, -2.605, 17.725], [-3.205, -3.863, 17.676], [-7.876, -4.22, 17.702], [-5.31, -5.438, 17.647], [-9.994, -5.82, 17.685], [-7.448, -7.012, 17.657], [-4.912, -8.193, 17.656], [-4.075, 1.742, 17.642], [-7.012, -9.803, 17.644], [-4.617, 0.272, 19.8], [-2.078, -0.921, 19.8], [-5.041, 3.058, 19.8], [-6.733, -1.319, 19.8], [-4.194, -2.513, 19.8], [-7.156, 1.466, 19.8], [-6.31, -4.104, 19.8], [-3.771, -5.298, 19.8], [-8.426, -5.696, 19.8], [-5.887, -6.89, 19.8], [-8.849, -2.911, 19.8], [-8.003, -8.481, 19.8], [-5.464, -9.675, 19.8], [-6.169, 0.14, 21.956], [-3.63, -1.054, 21.956], [-6.592, 2.925, 21.956], [-8.285, -1.452, 21.956], [-5.746, -2.646, 21.956], [-3.207, -3.839, 21.956], [-7.862, -4.237, 21.956], [-5.323, -5.431, 21.956], [-9.978, -5.829, 21.956], [-7.439, -7.022, 21.956], [-4.9, -8.216, 21.956], [-4.053, 1.731, 21.956], [-7.016, -9.808, 21.956]]}, "notes_on_the_results": {"warnings": ["The ceramic's top, from which the height is taken, is at its highest N, and 0.58 Å above the bare face's. Of the atoms in its outer 1 Å, 1 of 6 N has risen by 0.58 Å, 5 of 6 Ga have risen by 0.13 to 0.27 Å and 1 of 6 N has sunk by 0.12 Å. The rest have kept their heights within 0.1 Å."]}, "run_times": ["search of a film's placings with PET-MAD (124 atoms): 100 s on 16 vCPUs (AMD EPYC).", "r²SCAN+rVV10 relaxation of a slab, 5 runs (52 to 124 atoms): 65 to 519 s each on 16 vCPUs (AMD EPYC, Intel Xeon).", "r²SCAN+rVV10 levels of a slab (124 atoms): 101 s on 16 vCPUs (Intel Xeon)."]}